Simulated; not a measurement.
{"title": "First ligand exchange, on TiN(111), with a full layer of NH in the places of the next N: AlMe₂(OiPr) monomer binds at N–H and loses Me as CH₄", "sort": "first ligand exchange", "process": "Steps of this sort occur in a precursor's half-cycle of atomic layer deposition. These molecules and this surface are one of many combinations that were calculated for comparison, and need not be a working process.", "equation": "N–H* + AlMe₂(OiPr) → N–AlMe(OiPr)* + CH₄", "notation": "A star marks what is bound to the surface. Me is methyl and OiPr is isopropoxo. AlMe₂(OiPr) arrives as a monomer. Such compounds can form dimers or chains, and the energies leave out what it takes to part those.", "surface": "TiN(111), with a full layer of NH in the places of the next N", "molecules": ["AlMe₂(OiPr), isopropoxodimethylaluminium (DMAI)", "CH₄, methane"], "series": [{"series": "on several surfaces: AlMe₂(OiPr) monomer binds at X–H and loses Me as CH₄", "what_changes": "the surface", "here": "TiN(111), with a full layer of NH in the places of the next N"}, {"series": "on TiN(111), with a full layer of NH in the places of the next N: a precursor of Al binds at N–H and loses Me as CH₄", "what_changes": "the rest of the precursor", "here": "AlMe₂(OiPr) monomer"}], "method": {"slab": "The slab was cut from the bulk crystal, with 7 atomic layers, of which 4 are Ti. The lowest 3 are held at the bulk's places. A held layer of O covers its back. The cell has r²SCAN+rVV10's own lattice constants. The full, ordered layer is an idealised ending. For this record DFT relaxed all but the 48 held atoms of the slab's 120 (Ti₄₈N₄₈H₁₂O₁₂), in a periodic cell of 10.35 by 10.35 Å at 120° (0.93 nm²) that is 27.5 Å high.", "dft": "Plane-wave PAW DFT in our DFT code, with a cutoff of 540 eV (around which the plane waves fade out), a 3×3 mesh of k-points shifted from Γ by 0.5 and 0.5 of a step, Gaussian smearing of 0.2 eV and a dipole correction. Each gas is one molecule in a box, at the same cutoff. Structures were converged on r²SCAN+rVV10's own forces, to 0.03 eV/Å unless a doubt says otherwise, by our optimiser, in which a learned potential only chooses the next point. Each energy is then a single point with a search for lower electronic states, magnetic ones included. The values in rev-vdW-DF2 and RPBE are such single points on r²SCAN+rVV10's structures, and not those methods' own minima or saddles. RPBE has no dispersion term, so can put a state that dispersion binds, as it does a large adsorbed molecule, far too high.", "search": "Paths were searched with the potential PET-MAD (PET-MAD-S 1.6, learned from r²SCAN without spin), with D3(BJ) added. From 8 choices of reacting atoms it relaxed 224 poses with the bonds half made, tried to climb from 33 of them to saddles, and drove the bonds from 20 other starts, and found 52 paths, repeats included. The choices were of these sorts: at an NH bonded to three Ti, with that group's own hydrogen; at an NH bonded to three Ti, with the proton of a neighbour, an NH bonded to three Ti; at an NH bonded to three Ti, with that group's own hydrogen, from a start that also touches an NH bonded to three Ti. A second learned potential made 191 further searches for saddles and relaxed 200 poses of the adsorbed gas. The path that is given began as the second potential's proposal. 8 of the lowest paths were then tried in DFT. The record gives one that runs downhill from the gas if there is one, and otherwise the lowest, preferring those without side reactions. Each saddle has a negative curvature in DFT, and was followed down on both sides. A lower path, or another reaction altogether, may exist. Any barrier between the gas and the path's start wasn't searched for in DFT.", "zero_point_terms": "They are harmonic, from the vibrations of 15 atoms at and around the reacting bonds, with all the others held. Each is for r²SCAN+rVV10's own states, and needn't suit a method whose value is between others. None is given for a value whose free molecule isn't wholly among those atoms.", "warnings": "The optimiser's points go through the program's interface for dynamics, which can warn of a trajectory's energy whenever the search jumps to an unrelated structure. A real change of electronic state at a given structure shows against its single point, and is then listed as a doubt."}, "known_errors": ["This sort of step missed our check against measurements. Against 4 measured apparent activation energies, of silanes with silica's OH and of water with Al–CH₃, with zero-point terms added, r²SCAN+rVV10 was off by 0.27 eV on average (31% of their mean size), and too low in 2. On the same structures the error was 0.26 eV (30%) in HSE06-D3(BJ), 0.28 eV (33%) in rev-vdW-DF2, 0.48 eV (56%) in RPBE. Of 5 differences over 0.3 eV between those cases, r²SCAN+rVV10 had the right sign in 3, and was off by 0.45 eV (55%) on average. One reference was measured in supercritical CO₂, and one is our slope through two measured rates. No barrier of a metal precursor, or on a nitride, was checked. As a rough test of energies, one molecule's ligand exchanges in r²SCAN+rVV10 released this share of a whole cycle's measured heat, which includes the film's condensation: 72% for Al₂O₃.", "In 97 random steps of this kind, searched with one potential, a second search with twice the tries found a path more than 0.1 eV lower, or one with no barrier, in 16, where barriers averaged 0.9 eV. Three slower ones hadn't ended, and neither search can find a mechanism that wasn't among its routes.", "On our structures, mostly of non-metals, VASP's single points repeated 133 of r²SCAN+rVV10's barriers to 0.008 eV on average (1% of their mean size), and 159 reaction energies to 0.012 eV (1%). A finer k-mesh moved such values by under 0.01 eV on average (under 1%), and by 0.17 eV at most.", "Energies are electronic ones, extrapolated to no smearing, with no zero-point, thermal or entropy terms and no spin–orbit coupling. They hold for this slab and coverage, and the slab's size wasn't varied for this case."], "reacting_bonds": {"site_and_mechanism": "at an NH bonded to three Ti, with that group's own hydrogen", "bonds_to_form": ["H98–C126", "Al121–N97"], "bonds_to_break": ["N97–H98", "Al121–C126"]}, "outcome": "One saddle was found on the path.", "values": [{"quantity": "barrier", "definition": "The energy of the saddle less that of the path's start.", "eV": {"r²SCAN+rVV10": 0.8, "rev-vdW-DF2": 0.79, "RPBE": 0.85}, "agreement": "The slab's 2 methods with dispersion span 0.01 eV, or 1% of r²SCAN+rVV10's value.", "zero_point_term_to_add_eV": {"r²SCAN+rVV10": -0.08}}, {"quantity": "saddle's energy from the gas", "definition": "The energy of the saddle less that of the reactants apart. It's negative where the saddle lies below the gas's level.", "eV": {"r²SCAN+rVV10": -0.58, "rev-vdW-DF2": -0.37, "RPBE": 1.04}, "agreement": "The slab's 2 methods with dispersion agree on the sign, and span 0.21 eV, or 36% of r²SCAN+rVV10's value. RPBE, without dispersion, has the opposite sign to r²SCAN+rVV10."}, {"quantity": "reverse barrier", "definition": "The energy of the saddle less that of the path's end.", "eV": {"r²SCAN+rVV10": 1.88, "rev-vdW-DF2": 1.88, "RPBE": 2.13}, "agreement": "The slab's 2 methods with dispersion span 0.00 eV, or 0% of r²SCAN+rVV10's value.", "zero_point_term_to_add_eV": {"r²SCAN+rVV10": -0.11}}, {"quantity": "largest rise", "definition": "Each method's own largest rise from one state to a later one, between the reactants and the products, among the states that it calculated. In r²SCAN+rVV10 it's from the path's start to the saddle.", "eV": {"r²SCAN+rVV10": 0.8, "rev-vdW-DF2": 0.79, "RPBE": 1.04}, "agreement": "The slab's 2 methods with dispersion span 0.01 eV, or 1% of r²SCAN+rVV10's value.", "zero_point_term_to_add_eV": {"r²SCAN+rVV10": -0.08}}, {"quantity": "adsorption energy", "definition": "The energy of the path's start less that of the reactants apart. It's negative where the gas binds, before it reacts. Only places near the reacting sites were searched.", "eV": {"r²SCAN+rVV10": -1.39, "rev-vdW-DF2": -1.16, "RPBE": 0.19}, "agreement": "The slab's 2 methods with dispersion agree on the sign, and span 0.23 eV, or 17% of r²SCAN+rVV10's value. RPBE, without dispersion, has the opposite sign to r²SCAN+rVV10."}, {"quantity": "reaction energy", "definition": "The energy of the products apart less that of the reactants apart. It's negative where the step releases energy. The surface after was relaxed from this path's end, and may not be in its lowest form.", "eV": {"r²SCAN+rVV10": -2.25, "rev-vdW-DF2": -2.05, "RPBE": -1.18}, "agreement": "The slab's 2 methods with dispersion agree on the sign, and span 0.20 eV, or 9% of r²SCAN+rVV10's value. RPBE, without dispersion, has the same sign as r²SCAN+rVV10."}, {"quantity": "reaction energy before anything leaves", "definition": "The energy of the path's end less that of the reactants apart.", "eV": {"r²SCAN+rVV10": -2.47, "rev-vdW-DF2": -2.25, "RPBE": -1.09}, "agreement": "The slab's 2 methods with dispersion agree on the sign, and span 0.22 eV, or 9% of r²SCAN+rVV10's value. RPBE, without dispersion, has the same sign as r²SCAN+rVV10."}, {"quantity": "desorption energy of what leaves", "definition": "The energy of the products apart less that of the path's end. It includes the surface's relaxation afterwards, and no barrier to it was searched for.", "eV": {"r²SCAN+rVV10": 0.22, "rev-vdW-DF2": 0.2, "RPBE": -0.09}, "agreement": "The slab's 2 methods with dispersion agree on the sign, and span 0.02 eV, or 9% of r²SCAN+rVV10's value. RPBE, without dispersion, has the opposite sign to r²SCAN+rVV10.", "zero_point_term_to_add_eV": {"r²SCAN+rVV10": -0.04}}], "rate_constants": {"about": "log₁₀ of rates in s⁻¹ over one saddle at one site, by harmonic transition-state theory. Each takes its method's energies, and r²SCAN+rVV10's quantum vibrations of the atoms that the zero-point terms cover, with those under 50 cm⁻¹ raised to that. The spread is that of the methods with dispersion. It isn't the whole error, since tunnelling, other paths, anharmonic motion and the other atoms' entropy are left out. None is given where a barrier is too low for the theory, or from a molecule that the method binds by under 3kT. They haven't been checked against measurements, and aren't rates of growth or etching.", "tables": [{"of": "From the path's start over the saddle. The molecule can desorb instead, so this doesn't rank gases by how readily they react.", "rates": [{"celsius": 100, "log10_per_second": {"r²SCAN+rVV10": 2.7, "rev-vdW-DF2": 2.9, "RPBE": null}, "spread_in_decades": 0.2}, {"celsius": 200, "log10_per_second": {"r²SCAN+rVV10": 4.8, "rev-vdW-DF2": 5.0, "RPBE": null}, "spread_in_decades": 0.2}, {"celsius": 300, "log10_per_second": {"r²SCAN+rVV10": 6.1, "rev-vdW-DF2": 6.3, "RPBE": null}, "spread_in_decades": 0.2}, {"celsius": 400, "log10_per_second": {"r²SCAN+rVV10": 7.1, "rev-vdW-DF2": 7.2, "RPBE": null}, "spread_in_decades": 0.1}]}, {"of": "Backwards from the path's end over the saddle. The molecule can desorb instead, so this doesn't rank gases by how readily they react.", "rates": [{"celsius": 100, "log10_per_second": {"r²SCAN+rVV10": -12.9, "rev-vdW-DF2": -12.9, "RPBE": null}, "spread_in_decades": 0.0}, {"celsius": 200, "log10_per_second": {"r²SCAN+rVV10": -7.9, "rev-vdW-DF2": -7.9, "RPBE": null}, "spread_in_decades": 0.0}, {"celsius": 300, "log10_per_second": {"r²SCAN+rVV10": -4.7, "rev-vdW-DF2": -4.6, "RPBE": null}, "spread_in_decades": 0.1}, {"celsius": 400, "log10_per_second": {"r²SCAN+rVV10": -2.4, "rev-vdW-DF2": null, "RPBE": null}}]}]}, "notes": ["A separate search over sites and conformers found no product of this equation alone that lies more than 0.05 eV below this path's."], "states": {"about": "All of these are r²SCAN+rVV10's, unless a key names another method. An atom's number is its place in the cell, and a bonded neighbour is any atom within about 1.3 times the sum of the covalent radii, which at a saddle can be a mere contact. Energies count from the surface before the step, with any arriving gas far away. An imaginary wavenumber is from DFT's curvature along a direction that the optimiser's model gave, so its size is a lower limit. Stiff vibrations are the harmonic ones above 1300 cm⁻¹, of the atoms around the reacting bonds alone. Where a molecule has no bound empty level, its LUMO is a state of its box. The dipole is the whole cell's, and is positive where its positive end is on top.", "in_order": [{"state": "the surface before the step", "is": "a minimum", "lengths_Å": {"N97–H98": 1.01}, "stiff_vibrations_per_cm": [3510], "bonded_neighbours_Å": {"N97": "H98 1.01, Ti82 2.03, Ti79 2.03, Ti83 2.03", "H98": "N97 1.01"}, "bader_charges_e": {"N97": -1.45, "H98": 0.35}, "work_function_eV": 2.49, "dipole_e_Å": 1.76}, {"state": "the arriving gas", "is": "a molecule of AlC₅H₁₃O", "lengths_Å": {"Al121–C126": 1.95}, "bonded_neighbours_Å": {"Al121": "O133 1.70, C122 1.94, C126 1.95", "C126": "H127 1.09, H129 1.09, H128 1.09, Al121 1.95"}, "bader_charges_e": {"Al121": 2.4, "C126": -0.75}, "homo_lumo_gap_eV": {"r²SCAN+rVV10": 5.97}}, {"state": "the path's start", "is": "a minimum", "energy_eV": -1.39, "lengths_Å": {"H98–C126": 2.48, "Al121–N97": 1.98, "N97–H98": 1.04, "Al121–C126": 1.99}, "bonded_neighbours_Å": {"N97": "H98 1.04, Al121 1.98, Ti82 2.11, Ti79 2.14, Ti83 2.24", "H98": "N97 1.04, Ti83 2.10", "Al121": "O133 1.77, N97 1.98, C122 1.99, C126 1.99", "C126": "H127 1.10, H129 1.10, H128 1.10, Al121 1.99"}, "bader_charges_e": {"N97": -1.73, "H98": 0.38, "Al121": 2.46, "C126": -0.67, "sum over the atoms from the gas": 0.04}, "work_function_eV": 3.69, "dipole_e_Å": 1.14, "other_bonds_since_the_reactants": "Ti83–H98 formed"}, {"state": "the saddle", "is": "a saddle", "energy_eV": -0.58, "lengths_Å": {"H98–C126": 1.51, "Al121–N97": 1.9, "N97–H98": 1.31, "Al121–C126": 2.15}, "angles_deg": {"N97–H98–C126": 158, "Al121–C126–H98": 53, "H98–N97–Al121": 63, "C126–Al121–N97": 86}, "imaginary_wavenumber_per_cm": 1369, "bonded_neighbours_Å": {"N97": "H98 1.31, Al121 1.90, Ti79 2.08, Ti82 2.10, Ti83 2.10", "H98": "N97 1.31, Al121 1.74", "Al121": "O133 1.74, H98 1.74, N97 1.90, C122 1.97, C126 2.15", "C126": "H127 1.09, H128 1.09, H129 1.10, Al121 2.15"}, "bader_charges_e": {"N97": -1.8, "H98": 0.34, "Al121": 2.48, "C126": -0.53}, "work_function_eV": 3.07, "dipole_e_Å": 1.46}, {"state": "the path's end", "is": "a minimum", "energy_eV": -2.47, "lengths_Å": {"H98–C126": 1.09, "Al121–N97": 1.88, "N97–H98": 3.12, "Al121–C126": 3.97}, "bonded_neighbours_Å": {"N97": "Al121 1.88, Ti83 1.96, Ti79 2.02, Ti82 2.06", "H98": "C126 1.09", "Al121": "O133 1.76, N97 1.88, N95 1.99, C122 1.99", "C126": "H129 1.09, H98 1.09, H128 1.09, H127 1.09"}, "bader_charges_e": {"N97": -1.78, "H98": 0.03, "Al121": 2.49, "C126": -0.01}, "work_function_eV": 3.26, "dipole_e_Å": 1.36, "other_bonds_since_the_reactants": "N95–Al121 formed"}, {"state": "the surface after the step", "is": "a minimum", "lengths_Å": {"Al121–N97": 1.88}, "stiff_vibrations_per_cm": [1456, 1461, 2987, 3044, 3064], "bonded_neighbours_Å": {"N97": "Al121 1.88, Ti83 1.96, Ti79 2.02, Ti82 2.06", "Al121": "O133 1.76, N97 1.88, N95 2.00, C122 1.99"}, "bader_charges_e": {"N97": -1.78, "Al121": 2.49}, "work_function_eV": 3.27, "dipole_e_Å": 1.36, "other_bonds_since_the_reactants": "N95–Al121 formed"}, {"state": "the leaving gas", "is": "a molecule of CH₄", "lengths_Å": {"H98–C126": 1.09}, "bonded_neighbours_Å": {"H98": "C126 1.09", "C126": "H128 1.09, H127 1.09, H129 1.09, H98 1.09"}, "bader_charges_e": {"H98": -0.01, "C126": 0.02}, "homo_lumo_gap_eV": {"r²SCAN+rVV10": 9.74}}]}, "structures": {"about": "Positions in Å of the reacting groups and the atoms that hold them, with the vacuum along +z. The slab is periodic in its plane, so two bonded atoms may be printed a cell apart. The minima and saddles are r²SCAN+rVV10's.", "the path's start": "Ti79 0.83 7.44 14.28; Ti82 3.45 5.99 14.32; Ti83 3.49 8.98 14.23; N95 2.58 4.48 15.35; N97 2.55 7.44 15.56; H98 2.36 8.40 15.90; Al121 2.64 7.00 17.49; C122 4.31 6.28 18.30; H123 4.58 5.25 18.04; H124 4.11 6.27 19.39; H125 5.20 6.91 18.19; C126 2.26 8.76 18.35; H127 1.39 9.32 17.99; H128 3.12 9.43 18.29; H129 2.08 8.60 19.42; C130 1.62 3.82 19.04; C131 0.95 5.18 18.92; C132 -0.57 5.06 18.93; O133 1.34 5.82 17.72; H134 1.33 3.31 19.96; H135 2.70 3.93 19.03; H136 1.33 3.19 18.19; H137 1.25 5.79 19.78; H138 -0.89 4.44 18.08; H139 -0.93 4.59 19.85; H140 -1.03 6.04 18.82", "the saddle": "Ti79 0.86 7.46 14.30; Ti82 3.45 5.97 14.31; Ti83 3.45 8.95 14.29; N95 2.59 4.49 15.37; N97 2.57 7.47 15.49; H98 2.40 8.29 16.50; Al121 2.69 6.74 17.25; C122 4.29 6.31 18.31; H123 4.66 5.29 18.17; H124 4.02 6.39 19.37; H125 5.14 6.99 18.15; C126 2.30 8.75 17.93; H127 1.48 9.43 17.73; H128 3.21 9.34 18.11; H129 2.04 8.26 18.87; C130 1.63 3.86 19.12; C131 1.02 5.25 19.02; C132 -0.49 5.21 19.19; O133 1.31 5.82 17.77; H134 1.41 3.39 20.09; H135 2.71 3.90 18.99; H136 1.21 3.22 18.33; H137 1.44 5.87 19.83; H138 -0.93 4.59 18.40; H139 -0.78 4.79 20.16; H140 -0.91 6.21 19.11", "the path's end": "Ti79 0.88 7.47 14.29; Ti82 3.48 5.98 14.22; Ti83 3.42 8.90 14.39; N95 2.53 4.63 15.57; N97 2.58 7.42 15.38; H98 1.79 8.85 18.04; Al121 2.49 6.20 16.80; C122 3.94 6.09 18.16; H123 4.52 5.17 18.13; H124 3.52 6.15 19.17; H125 4.65 6.92 18.09; C126 2.06 9.64 18.74; H127 1.50 10.55 18.53; H128 3.13 9.85 18.66; H129 1.84 9.31 19.75; C130 0.62 4.54 19.19; C131 0.63 6.06 19.02; C132 -0.73 6.67 19.32; O133 1.00 6.41 17.71; H134 0.34 4.25 20.20; H135 1.60 4.12 18.97; H136 -0.11 4.11 18.50; H137 1.36 6.48 19.73; H138 -1.48 6.25 18.63; H139 -1.05 6.46 20.34; H140 -0.70 7.75 19.17"}, "run_times": ["search for the step's paths with the learned potential PET-MAD and D3(BJ) (140 atoms): 3,650 s on 16 vCPUs (AMD EPYC).", "first guesses at the step's saddles with the learned potential PET-MAD and D3(BJ) (140 atoms): 729 s on 16 vCPUs (AMD EPYC).", "searches for saddles and their ends with a learned potential, and not DFT, 3 runs (140 atoms): 32 to 244 s each on one shared H100.", "turning groups about their bonds, with no energies: 4 s on 4 vCPUs (Intel Xeon).", "relaxations with a learned potential, and not DFT, 2 runs (135 to 140 atoms): 36 to 45 s each on one shared H100.", "checks of the proposed structures with the learned potential PET-MAD and D3(BJ), 2 runs (140 atoms): 56 to 272 s each on 8 vCPUs (AMD EPYC).", "r²SCAN+rVV10 relaxation in our DFT code, with the learned potential PET-MAD choosing the steps, 10 runs (120 to 140 atoms): 115 to 361 s each on 16 vCPUs (AMD EPYC, Intel Xeon).", "r²SCAN+rVV10 single point in our DFT code, with a search for lower electronic states, 13 runs (120 to 140 atoms): 638 to 2,574 s each on 16 vCPUs (AMD EPYC, Intel Xeon).", "r²SCAN+rVV10 relaxation of a molecule in our DFT code, with the learned potential PET-MAD choosing the steps, 3 runs (5 to 20 atoms): 22 to 46 s each on 8 vCPUs (AMD EPYC, Intel Xeon).", "r²SCAN+rVV10 single point of a molecule in our DFT code, with a search for lower electronic states, 3 runs (5 to 20 atoms): 19 to 35 s each on 8 vCPUs (AMD EPYC, AMD EPYC 9755).", "r²SCAN+rVV10 search for saddles and their ends in our DFT code, with the learned potential PET-MAD choosing the steps (140 atoms): 6,982 s on 16 vCPUs (Intel Xeon).", "search for the lowest product with the learned potential PET-MAD and D3(BJ) (140 atoms): 521 s on 16 vCPUs (AMD EPYC).", "rev-vdW-DF2 single point of a molecule in our DFT code, with a search for lower electronic states, 2 runs (5 to 20 atoms): 17 to 29 s each on 8 vCPUs (AMD EPYC).", "RPBE single point of a molecule in our DFT code, with a search for lower electronic states, 2 runs (5 to 20 atoms): 7 to 18 s each on 8 vCPUs (AMD EPYC).", "rev-vdW-DF2 single point in our DFT code, with a search for lower electronic states (120 atoms): 443 s on 16 vCPUs (AMD EPYC).", "RPBE single point in our DFT code, with a search for lower electronic states (120 atoms): 341 s on 16 vCPUs (AMD EPYC).", "rev-vdW-DF2 single points on 4 structures in our DFT code, with a search for lower electronic states (140 atoms): 1,472 s on 16 vCPUs (AMD EPYC).", "RPBE single points on 4 structures in our DFT code, with a search for lower electronic states (140 atoms): 1,199 s on 16 vCPUs (AMD EPYC).", "r²SCAN+rVV10 force constants by finite differences in our DFT code, 5 runs (120 to 140 atoms): 1,318 to 4,524 s each on 16 vCPUs (AMD EPYC, Intel Xeon).", "r²SCAN+rVV10 force constants by finite differences in our DFT code, 2 runs (5 to 20 atoms): 91 to 292 s each on 8 vCPUs (AMD EPYC)."]}